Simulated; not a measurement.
{"formula": "Sc2Pd9Te", "space_group": "P4/mmm", "property": "relaxed structure and formation energy", "method": {"name": "r²SCAN", "program": "dft", "known_error": "On alloys and other crystals with few anions or none in our tests, it missed measured formation enthalpies by 0.05 eV per atom and volumes by 1.5% on average. Its competing phases and elements may have used any of our builds. Put on one zero, their energies agreed within 0.13 meV per atom in nine of ten, but about one magnetic run in fifty ended in another state."}, "notes": ["A learned potential took the relaxation's first steps, and DFT finished it. No distortion of lower symmetry was looked for, except any that an order of spins or orbitals brings, so the crystal may be unstable against one.", "The values with spin–orbit coupling rest on a further run, with no atom moved. All the others leave it out.", "The hull is built from a list of measured and predicted phases of these elements, in the same method. Most of those were relaxed by a learned potential and then loosely by DFT, which in a few left the potential's cell as it was.", "In our tests the cohesive energies of 22 transition metals missed by 0.4 eV per atom on average, and a compound carries its elements' errors in proportion.", "The states at the Fermi level are averaged over about 0.1 eV.", "A label such as Pd1 counts that element's sites, in the structure's order.", "The formation energy is relative to hcp Sc (ferromagnetic in r²SCAN, unlike the real metal; the moments lower that metal by about 40 meV per Sc atom), fcc Pd (ferromagnetic in r²SCAN, unlike the real metal; the moments lower that metal by about 10 meV per Pd atom) and trigonal Te.", "Our list of phases has no other structure of this formula, so none was compared."], "structure": {"cell": {"a": 3.985, "c": 12.1}, "sites": [["Sc", "2g", 0, 0, 0.3387], ["Pd", "1c", 0.5, 0.5, 0], ["Pd", "2e", 0, 0.5, 0.5], ["Pd", "2h", 0.5, 0.5, 0.3347], ["Pd", "4i", 0, 0.5, 0.1718], ["Te", "1a", 0, 0, 0]], "relaxed_in": "r²SCAN", "before_relaxation": {"source": "a calculated one from the Alexandria database", "space_group": "P4/mmm", "cell": {"a": 4.023, "c": 12.165}, "sites": [["Sc", "2g", 0, 0, 0.3392], ["Pd", "1c", 0.5, 0.5, 0], ["Pd", "2e", 0, 0.5, 0.5], ["Pd", "2h", 0.5, 0.5, 0.3338], ["Pd", "4i", 0, 0.5, 0.1707], ["Te", "1a", 0, 0, 0]]}}, "values": {"formation_energy_eV_per_atom": -0.643, "energy_above_hull_meV_per_atom": 40, "cohesive_energy_eV_per_atom": 4.58, "band_gap_eV": 0.0, "states_at_fermi_level_per_eV_per_atom": 0.54, "unenhanced_sommerfeld_coefficient_mJ_per_K2_per_mol_of_atoms": 1.26, "density_g_per_cm3": 10.16, "volume_Å3_per_atom": 16.01, "magnetic_order": "none", "formation_energy_with_spin_orbit_eV_per_atom": -0.637, "band_gap_with_spin_orbit_eV": 0.0, "states_at_fermi_level_with_spin_orbit_per_eV_per_atom": 0.52, "dimensions_of_bonding": 3, "is_polar": false, "nearest_neighbours_Å": {"Sc–Pd": 2.79, "Pd–Pd": 2.8, "Pd–Te": 2.82}, "neighbours": {"Sc": "12 Pd (4 at 2.79, 4 at 2.82 and 4 at 2.84 Å) [cuboctahedron]", "Pd1": "4 Te at 2.82 Å and 8 Pd at 2.88 Å", "Pd2": "4 Sc at 2.79 Å and 8 Pd at 2.82 Å [cuboctahedron]", "Pd3": "8 Pd (4 at 2.80 and 4 at 2.82 Å) and 4 Sc at 2.82 Å [cuboctahedron]", "Pd4": "8 Pd (2 at 2.80, 4 at 2.82 and 2 at 2.88 Å), 2 Sc at 2.84 Å and 2 Te at 2.88 Å", "Te": "12 Pd (4 at 2.82 and 8 at 2.88 Å) [TePd₁₂ cuboctahedron]"}, "shortest_distances_of_other_pairs_Å": {"Sc–Sc": 3.9}, "lowest_mixture_of_other_formulas": [{"formula": "Sc2Pd8Te", "space_group": "P4/mmm", "share_of_atoms": 0.786, "formation_energy_eV_per_atom": -0.74, "structure_is_by_analogy": true}, {"formula": "ScPd5", "space_group": "Cmmm", "share_of_atoms": 0.143, "formation_energy_eV_per_atom": -0.607, "structure_is_from": "OQMD"}, {"formula": "Pd5Te", "space_group": "C2/m", "share_of_atoms": 0.071, "formation_energy_eV_per_atom": -0.208, "structure_is_by_analogy": true}], "energy_above_that_mixture_meV_per_atom": 40}, "notes_on_the_results": {"notes": ["Through its 4 Te, Pd1 shares edges with 12 Pd, and corners with 20 Pd (Pd–Te–Pd 119 to 180°). Through its 2 Te, Pd4 shares edges with 3 Pd, and corners with 16 Pd (Pd–Te–Pd 59 to 180°). That count leaves out Sc.", "No lower state came from starting with parallel or opposed spins."]}, "run_times": {"relaxation_and_ground_state": ["The learned potential PET-MAD, first guess at the structure, which DFT may not use (12 atoms): 12 s on 4 vCPUs (AMD EPYC).", "r²SCAN single point, 11 runs (12 atoms): from 6 s (243 k-points, light settings) to 32 s (243 k-points, spin-polarised, light settings) on 4 vCPUs (AMD EPYC), summing to 3.4 min.", "r²SCAN single point, 3 runs (spin-polarised, light settings): from 14 s (12 atoms, 243 k-points) to 37 s (24 atoms, 128 k-points) on 16 vCPUs (AMD EPYC), summing to 68 s.", "r²SCAN relaxation (12 atoms, 243 k-points, 5 steps): 9 s on 16 vCPUs (AMD EPYC).", "r²SCAN single point with band energies (12 atoms, 256 k-points, bands at 126 k-points): 13 s on 16 vCPUs (AMD EPYC).", "r²SCAN single point with density of states (12 atoms, 150 k-points, 1,200-point k-mesh for the density of states): 12 s on 16 vCPUs (AMD EPYC).", "r²SCAN+SOC single point with density of states (12 atoms, 150 k-points, 1,200-point k-mesh for the density of states): 49 s on 16 vCPUs (AMD EPYC).", "Together these used 55 vCPU-minutes."]}}